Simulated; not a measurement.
{"formula": "GeSiO4", "space_group": "P3_121", "property": "dielectric response", "method": {"name": "r²SCAN perturbation theory, at 0 K", "program": "dft", "known_error": "In our tests against measurements, in r²SCAN, electronic permittivities of main-group and closed-shell compounds were typically 4% too high (65 crystals), and static ones under 20 were 4% off (85, mostly measured at room temperature)."}, "notes": ["The indices and the reflectance, at normal incidence, hold well below the gap and above the vibrations, and the polarisability is by Clausius and Mossotti's relation. A single permittivity is a mean over directions, and the single index and the reflectance follow from the mean electronic permittivity. The principal indices are listed lowest first, and the birefringence is their spread.", "Tensors have x along a and y in the plane of a and b, and a Born tensor is that of the atom at its site's listed position, with a row for each direction of the field. An element's sites are numbered in the structure's order.", "The listed frequencies are harmonic, at Γ and transverse, with each degenerate set given once. Stability away from Γ wasn't calculated.", "The static permittivity is for a cell that keeps its shape, so it leaves out any part from a piezoelectric strain.", "The remaining notes are on the crystal's structure and ground state.", "The gap in r²SCAN is typically 20 to 30% too narrow, by our tests."], "values": {"static_permittivity": 5.19, "electronic_permittivity": 2.63, "ionic_permittivity": 2.56, "refractive_index": 1.62, "principal_refractive_indices": [1.617, 1.617, 1.633], "birefringence": 0.016, "reflectance_below_the_gap": 0.056, "electronic_polarisability_Å3_per_formula_unit": 6.58, "static_permittivity_tensor": [[5.12, 0, 0], [0, 5.12, 0], [0, 0, 5.33]], "electronic_permittivity_tensor": [[2.61, 0, 0], [0, 2.61, 0], [0, 0, 2.67]], "born_charges_e": [{"site": "Ge", "mean": 3.42, "tensor": [[3.05, 0, 0], [0, 3.68, -0.31], [0, 0.26, 3.53]]}, {"site": "Si", "mean": 3.4, "tensor": [[3.04, 0, 0], [0, 3.64, -0.65], [0, 0.53, 3.51]]}, {"site": "O1", "mean": -1.69, "tensor": [[-1.29, -0.51, -0.38], [-0.34, -1.98, -0.77], [-0.15, -0.73, -1.8]]}, {"site": "O2", "mean": -1.72, "tensor": [[-1.35, -0.51, -0.25], [-0.55, -2.09, -0.63], [-0.29, -0.77, -1.72]]}], "infrared_active_frequencies_cm-1": [55, 116, 128, 141, 152, 223, 247, 262, 285, 355, 378, 388, 418, 428, 476, 607, 623, 652, 667, 678, 970, 976, 989, 991, 1036, 1121], "permittivity_that_each_adds": [0.0, 0.01, 0.02, 0.01, 0.01, 0.22, 0.0, 0.37, 0.31, 0.04, 0.43, 0.0, 0.08, 0.13, 0.01, 0.03, 0.1, 0.01, 0.03, 0.05, 0.0, 0.41, 0.04, 0.23, 0.01, 0.0], "other_optical_frequencies_cm-1": [170, 205, 279, 377, 447, 665, 993, 1032], "highest_polar_longitudinal_frequency_cm-1": 1127}, "structure": {"cell": {"a": 4.95, "c": 11.063}, "sites": [["Ge", "3a", 0.4577, 0, "1/3"], ["Si", "3b", 0.4588, 0, "5/6"], ["O", "6c", 0.1063, 0.7015, 0.2791], ["O", "6c", 0.1254, 0.7195, 0.7867]], "relaxed_in": "r²SCAN", "starting_structure": "an ordered model of a disordered alloy, made by putting other elements into a structure from the Materials Project or the Crystallography Open Database and relaxing it with the learned potential PET-OMat"}, "ground_state": {"method": "r²SCAN", "program": "dft", "energy_above_hull_meV_per_atom": 41, "magnetic_order": "none"}, "notes_on_the_results": {"notes": ["Of the 2.56 that the ions add to the mean permittivity, 0.43 comes from the vibration at 378 cm⁻¹ (kinetic energy 71% O and 20% Ge), 0.41 from that at 976 cm⁻¹ (75% O and 24% Si) and 0.37 from that at 262 cm⁻¹ (78% O and 20% Ge). The lowest vibration that adds 0.1 or more is at 223 cm⁻¹ (84% O), and adds 0.22. The polar vibrations' mean frequency, weighted by what each adds and taken over inverse squares, is 358 cm⁻¹. That leaves out those under 223 cm⁻¹, which together add only 0.06.", "The lowest optical vibration's kinetic energy is 49% O, 37% Ge and 14% Si, and the highest one's 71% O and 28% Si."]}, "run_times": {"this_property": ["r²SCAN DFPT Γ-point phonons, permittivity and Born charges with their ground state (18 atoms, 50 k-points, 50-point k-mesh for the density and further k-points of its own for the field's response): 34 s on 16 vCPUs (AMD EPYC)."]}}